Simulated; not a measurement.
{"formula": "Cs2MgS2", "space_group": "Ibam", "property": "refractive index and optical absorption", "method": {"name": "r²SCAN+rVV10 by independent particles, moved to HSE06's gap, without excitons, local fields, phonons or spin–orbit coupling", "program": "dft", "known_error": "In our tests on 54 crystals with direct gaps over 1.2 eV, it missed the refractive index measured below the gap by 3% on average, while Abbe numbers were about a quarter too high, and absorption near the edge was often only half the measured."}, "notes": ["The onsets share the error of HSE06's gap. In our tests on 150 semiconductors to which it gave 1 to 4 eV, HSE06 missed the measured gap by 0.3 eV on average, and was up to about 1 eV too narrow in ionic ones.", "Coordinates of k are in the reciprocal axes of the conventional cell.", "The remaining notes are on the crystal's structure and ground state.", "The gap in r²SCAN+rVV10 is typically 20 to 30% too narrow, by our tests."], "values": {"refractive_index_at_long_wavelengths": 1.89, "electronic_permittivity": 3.58, "refractive_index_at_589_nm": 1.95, "refractive_index_at_589_nm_by_polarisation": {"along a": 1.95, "along b": 1.94, "along c": 1.96}, "birefringence_at_long_wavelengths": 0.023, "birefringence_at_589_nm": 0.027, "abbe_number": 23, "onset_of_direct_absorption_at_1_per_μm_eV": 4.29, "onset_above_band_gap_eV": 0.44, "onset_of_direct_absorption_at_10_per_μm_eV": 4.93, "direct_absorption_at_589_nm_per_μm": 0, "efficiency_of_an_ideal_solar_cell_0.5_μm_thick_by_direct_absorption_percent": 0.0}, "structure": {"cell": {"a": 7.344, "b": 13.801, "c": 6.482}, "sites": [["Cs", "8j", 0.1548, 0.3489, 0], ["Mg", "4a", 0, 0, 0.25], ["S", "8j", 0.1788, 0.0956, 0]], "relaxed_in": "r²SCAN+rVV10", "starting_structure": "a calculated one, made by putting other elements into a structure from the Materials Project or the Crystallography Open Database and relaxing it with the learned potential PET-OMat"}, "ground_state": {"method": "r²SCAN+rVV10", "program": "dft", "energy_above_hull_meV_per_atom": 0, "magnetic_order": "none"}, "notes_on_the_results": {"notes": ["Every transition is moved up by 0.73 eV, which makes the least direct gap 4.13 eV, as in HSE06. The band gap in HSE06 is 3.85 eV, and without phonons nothing is absorbed between the two.", "The transition across r²SCAN+rVV10's least direct gap, at the zone-boundary point k = (0, 1, 0), is weak: its Kane energy 2|p|²/m is 0.83 eV, as a mean over polarisations (0.00 along a, 0.00 along b and 2.5 along c). The first transition at that point whose mean Kane energy is 1 eV or more lies 1.16 eV higher.", "Some polarisation reaches 1 per μm at 4.15 eV, and at 4.55 eV all of them do, a spread of 0.40 eV. By axis, it is first reached at 4.55 eV along a, 4.52 eV along b and 4.15 eV along c.", "Up to 11 eV, the mean ε₂, smoothed by 0.1 eV, has peaks of 5.1 at 6.3 eV and 5.1 at 7.3 eV."]}, "run_times": {"this_property": ["HSE06 single point with band energies (10 atoms, 16 k-points, bands at 4 k-points): 20 s on 16 vCPUs (Intel Xeon).", "r²SCAN+rVV10 single point with independent-particle optics (10 atoms, 48 k-points, 97 bands, k·p interpolation between the k-points): 46 s on 4 vCPUs (Intel Xeon).", "r²SCAN+rVV10 single point with independent-particle optics (10 atoms, 48 k-points, 1 k-point for the optics, 24 empty bands): 27 s on 4 vCPUs (Intel Xeon).", "Together these used 10 vCPU-minutes."]}}